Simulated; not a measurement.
{"formula": "VSi2", "space_group": "P6_422", "property": "relaxed structure and ground state", "method": {"name": "RPBE", "program": "dft", "in_general": "The crystal is relaxed with density functional theory in a plane-wave PAW code, using RPBE, a GGA functional, with spin. DFT starts from a learned potential's guess (PET-MAD or PET-OMat) where that lies near the starting structure, and from the starting structure too where the guess goes far. A few collinear magnetic orders are tried wherever a moment survives, and the relaxation keeps the starting symmetry unless such an order lowers it. All this is at 0 K, for perfectly ordered crystals, without zero-point energy, spin–orbit coupling, a Hubbard U or long-range dispersion forces."}, "structure": {"cell": {"a": 4.593, "c": 6.399}, "sites": [["V", "3c", 0.5, 0, 0], ["Si", "6i", 0.1626, 0.3252, 0]], "relaxed_in": "RPBE", "starting_structure": "a measured one from the Crystallography Open Database", "before_relaxation": {"space_group": "P6_422", "cell": {"a": 4.573, "c": 6.374}, "sites": [["V", "3c", 0.5, 0, 0], ["Si", "6i", 0.1626, 0.3252, 0]]}}, "values": {"volume_Å3_per_atom": 12.99, "density_g_per_cm3": 4.57, "formation_energy_eV_per_atom": -0.449, "band_gap_eV": 0.0, "magnetic_order": "none"}, "measured": ["Measured at an unlisted temperature: a = 4.573 Å and c = 6.374 Å (Materials Research Society Symposia Proceedings 646 N4.3.1, 2001; COD 1532198). The relaxed volume is 1.3% larger. In the measured cell, the relaxed fractional coordinates put every atom within 0.01 Å of its measured place."], "notes_on_the_results": {"notes": ["Relaxed VSi₂: space group P6_422, 9 atoms in the primitive cell, 12.99 Å³ per atom, 4.57 g/cm³", "Neighbours: V has 10 Si (4 at 2.52, 4 at 2.64 and 2 at 2.68 Å) and 4 V at 3.13 Å. Si has 5 Si (2 at 2.49, 1 at 2.59 and 2 at 2.68 Å) and 5 V (2 at 2.52, 2 at 2.64 and 1 at 2.68 Å).", "Formation energy: −0.449 eV per atom, from bcc V (space group Im-3m) and Si (space group Fd-3m).", "Magnetism: no moments. No lower state came from starting with parallel or opposed spins.", "Band gap (RPBE): none, so it is a metal. The density of states at the Fermi level, averaged over about 0.1 eV, is 0.70 per eV per atom."]}, "run_times": {"this_calculation": ["RPBE single point, 9 runs: from 3 s (9 atoms, 384 k-points, light settings) to 31 s (18 atoms, 192 k-points, spin-polarised, light settings) on 4 vCPUs (AMD EPYC), summing to 2.0 min.", "RPBE single point, 2 runs (18 atoms, 192 k-points, spin-polarised, light settings): 23 to 28 s each on 16 vCPUs (Intel Xeon).", "RPBE relaxation, 2 runs (9 atoms): 18 s (384 k-points, 5 steps) and 1.8 min (968 k-points, 4 steps) on 4 vCPUs.", "RPBE single point with band energies (9 atoms, 486 k-points, bands at 162 k-points): 37 s on 4 vCPUs (Intel Xeon).", "Together these used 33 vCPU-minutes."]}}